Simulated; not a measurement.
{"formula": "W2MoTe2Se2S2", "space_group": "P3m1", "property": "refractive index and optical absorption", "method": {"name": "r²SCAN+rVV10 by independent particles, moved to HSE06's gap, without excitons, local fields, phonons or spin–orbit coupling", "program": "dft"}, "caution": "Some of these results are doubtful; see the notes after them.", "values": {"refractive_index_at_589_nm": null, "onset_of_direct_absorption_at_1_per_μm_eV": null}, "structure": {"cell": {"a": 3.325, "c": 20.579}, "sites": [["W", "1a", 0, 0, 0], ["W", "1a", 0, 0, 0.3564], ["Mo", "1b", "1/3", "2/3", 0.664], ["Te", "1b", "1/3", "2/3", 0.0917], ["Te", "1b", "1/3", "2/3", 0.9082], ["Se", "1a", 0, 0, 0.5838], ["Se", "1a", 0, 0, 0.7443], ["S", "1b", "1/3", "2/3", 0.2829], ["S", "1b", "1/3", "2/3", 0.43]], "relaxed_in": "r²SCAN+rVV10", "starting_structure": "a calculated one from the Alexandria database"}, "ground_state": {"method": "r²SCAN+rVV10", "program": "dft", "energy_above_hull_meV_per_atom": 97, "magnetic_order": "none"}, "notes_on_the_results": {"notes": ["The unshifted direct gap is under 0.15 eV. The dipoles grow as one over that gap, and a shift doesn't shrink them, so the absorption near the edge can be far too high. So none of the figures in these notes is given as a value.", "Optical spectrum by independent particles, in the DFT code with r²SCAN+rVV10, without excitons, local fields, phonons or spin–orbit coupling. Every transition is moved up by 0.13 eV, which makes the least direct gap 0.27 eV, as in HSE06. The band gap in HSE06 is 0.17 eV, and without phonons nothing is absorbed between the two.", "The transition across r²SCAN+rVV10's least direct gap, at H, is forbidden or nearly so: its Kane energy 2|p|²/m is under 0.01 eV. The first one at that point whose mean Kane energy is 1 eV or more lies 1.33 eV higher.", "Averaged over polarisations, absorption reaches 1 per μm (10⁴ cm⁻¹) at 1.22 eV, which is 1.05 eV above the band gap of 0.17 eV, and 10 per μm at 1.67 eV. At 589 nm (2.10 eV) it is 22 per μm. Direct absorption that is under 1 per μm, but can still matter in a thick piece, begins at the least direct gap of 0.27 eV.", "Some polarisation reaches 1 per μm at 1.22 eV, and at 1.69 eV all of them do, a spread of 0.48 eV. By axis, it is first reached at 1.22 eV across c and 1.69 eV along c.", "Up to 7 eV, the mean ε₂, smoothed by 0.1 eV, has peaks of 14 at 3.1 eV and 14 at 4.6 eV.", "With the ions held, the mean permittivity is 13.71 in the static limit, for a long-wave index of 3.70 and a birefringence of 0.868. At 589 nm the mean refractive index is 4.40 (4.80 across c and 3.50 along c), with a birefringence of 1.303. That photon's energy lies above the direct gap, so the index there is the real part of a complex one, and can change fast with the wavelength. The mean index rises by 0.1414 from 656 to 486 nm, for an Abbe number of 23.9, which doesn't count, since the crystal absorbs at or near those wavelengths.", "Sunlight (AM1.5G) offers 69.0 mA/cm² above the band gap of 0.17 eV, of which a film 500 nm thick on a mirror, with no reflection at its front, absorbs 39.7 by direct transitions. With only the radiative loss of a perfect absorber with that gap, the film's efficiency would be 0.4%.", "Local fields would lower the index and the absorption most for light polarised perpendicular to its layers. If p, d or f levels of W and Te form a band edge, spin–orbit coupling mixes them, which can brighten a weak or forbidden transition, though not one that parity forbids, and can shrink the spread between polarisations.", "The remaining notes are on the crystal's structure and ground state.", "Another structure of this formula, one from the Materials Project in space group P3m1 too but with its atoms arranged differently, lies 10 meV per atom below the crystal.", "In r²SCAN+rVV10, a gap as narrow as this crystal's is often half the real one, or less.", "Spin–orbit coupling takes the ground state's density of states at the Fermi level from 0.00 to 0.04 per eV per atom."], "on_the_method": {"known_error": "Our tests don't cover a spectrum that fails its checks."}}, "run_times": {"this_property": ["HSE06 single point with band energies, 2 runs (9 atoms, 144 k-points, bands at 3 k-points): 76 to 85 s each on 16 vCPUs (AMD EPYC).", "HSE06 single point (9 atoms, 144 k-points): 30 s on 16 vCPUs (AMD EPYC).", "r²SCAN+rVV10 single point with independent-particle optics (9 atoms, 441 k-points, 112 bands, k·p interpolation between the k-points): 1.8 min on 4 vCPUs (AMD EPYC).", "r²SCAN+rVV10 single point with independent-particle optics (9 atoms, 441 k-points, 1 k-point for the optics, 27 empty bands): 87 s on 4 vCPUs (AMD EPYC).", "Together these used 64 vCPU-minutes."]}}